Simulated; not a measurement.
{"step": "Al(hfac)* → Al* + hfac*", "abbreviations": {"hfac": "hexafluoroacetylacetonate, C5HO2F6"}, "face": "Rh(211)", "about": "Part of a network of reactions for the thermal atomic layer deposition of Rh on itself. The slab was cut from the crystal at rev-vdW-DF2's lattice (a = 3.811 Å), and is 8.4 Å thick, with its lowest 50% of atoms held. It has (111) terraces three atoms wide, between (100) steps. In rev-vdW-DF2's tests of this slab with Cl, CO and an adatom, a finer k-mesh than the energies' moved an energy of adsorption by up to 0.02 eV (1.3%), a wider cell (where the site was the same) by 0.006 eV (0.4%), and more held layers by 0.03 eV (1.7%), where the percentages are of those energies' mean size. The clean slab has no moment in rev-vdW-DF2, but r²SCAN+rVV10 has a magnetic state that is 2 meV an atom lower, which isn't used.", "method": "Plane-wave PAW DFT in our DFT code. rev-vdW-DF2 made the structures and vibrations, from starts that learned potentials proposed, and r²SCAN+rVV10, optB88-vdW and RPBE are single points on those structures. optB88-vdW is close kin to rev-vdW-DF2, so their agreement shows little, and RPBE has no dispersion, so it binds large fragments too weakly. A star marks what is adsorbed. Each fragment is alone in its cell on a clean face, where a film that grows is crowded and rough. Energies are electronic, with no zero-point energy unless they say so. The slab is Rh120, with its lowest 60 atoms held, in a cell of 1.78 nm² by 25 Å, with a dipole correction. Its k-mesh is 2×2 shifted for structures and 2×2 shifted for energies, which are extrapolated from a Gaussian smearing of 0.2 eV. Each energy had a search for lower electronic states. rev-vdW-DF2's also tested for a magnet, and the other methods have spin only where it found one. Wavenumbers are with the slab held still, so by the reduced mass the stretch of a bond to one of its atoms is too low, by up to about half where that atom is much the lighter. Reactants and products are each at their lowest found, and apart, from runs that aren't among those timed here. Atoms count as bonded within 1.22 times the sum of their covalent radii plus 0.1 Å, and hollows of different stacking aren't told apart.", "search": "The learned potential PET-MAD began 32 scans, and refined the lowest, which it also tried at 24 other places. Another learned potential climbed from 32 copies of the lowest tops. DFT tried 3 of the lowest paths, and a lower one may exist. Moves between sites and conformers are taken to be faster than the step. One calculator jumped between all these structures, which is the likely cause of any warning on its trajectory's energy.", "known_errors": ["Against 15 barriers of small molecules on Ru, Rh, Ir and NiAl, derived from measurements (three are those of functionals that match molecular beams, one of them RPBE), the mean absolute error was 0.41 eV (46% of the mean size) in rev-vdW-DF2, 0.50 (55%) in r²SCAN+rVV10, 0.35 (39%) in optB88-vdW and 0.16 (18%) in RPBE. On average rev-vdW-DF2 put the 7 from the gas 0.56 eV (77%) too low, the 5 splittings on the surface 0.29 eV (31%) too low and the 3 recombinations 0.28 eV (22%) too high. In rev-vdW-DF2, 29 differences between them of over 0.2 eV (0.87 on average) were 58% off, and 86% had the right sign. So rev-vdW-DF2 missed our pass mark (0.2 eV and 25%, with differences under 50% off and 85% right in sign). RPBE met it. Trends between faces are barely tested. No measured case had a halogen, a precursor or a large ligand, or was on Mo or a silicide.", "In all 26 whole reactions that were checked against tabulated enthalpies (of metal halides, carbonyls and RuO₄), all four methods put the way from the gaseous precursor to the film too far uphill, by a mean 1.6 to 1.9 eV a molecule (47% to 57% of the mean size). Their spread doesn't show this error, and how it's shared among the steps is unknown.", "A random 162 steps were searched again on PET-MAD alone, about three times as hard and from another seed. In rev-vdW-DF2 its top was over 0.1 eV lower (about 14% of a typical barrier) in 24, and that much higher in 11. Only 10 of the lower ones were converged saddles that lead to the products, and those were at most 0.5 eV lower.", "As a test of the program alone, VASP made r²SCAN+rVV10 single points on the same structures for 1099 steps of smaller fragments without spin. Its barriers differed from our DFT code's by a mean 0.004 eV (0.6% of their mean size), and by at most 0.03."], "outcome": "The top is a saddle that was converged on DFT's forces, with a negative curvature along its mode. DFT relaxations from its two sides gave the structures before and after it. Those could stop at 0.05 eV/Å, so either may be a shelf and no true minimum.", "top_above_the_reactants_eV": {"rev-vdW-DF2": 1.7, "r²SCAN+rVV10": 1.9, "optB88-vdW": 1.68, "RPBE": 1.63, "range": "0.27 eV, 16% of their mean size (0.22 eV without RPBE)"}, "reaction_energy_eV": {"rev-vdW-DF2": 1.06, "r²SCAN+rVV10": 1.06, "optB88-vdW": 1.15, "RPBE": 1.49, "range": "0.43 eV, 36% of their mean size (0.09 eV without RPBE)", "signs": "agree"}, "rates": {"about": "By transition-state theory, at kT/h over the highest in free energy of the top and the two sides, with no tunnelling, diffusion or count of equivalent paths. Where two fragments meet, a constant is per site, and is to be multiplied by both coverages. The adsorbate's atoms vibrate harmonically on a rigid slab, with imaginary modes and those under 50 cm⁻¹ raised to that, which understates the entropy of what is loosely bound.", "°C": [200, 300, 400], "forward": {"rev-vdW-DF2_zero_point_change_to_the_top_eV": -0.04, "rev-vdW-DF2_prefactor_over_the_top_at_300_°C_per_s": "4.8e+13", "log10_rate_constant_per_s": {"rev-vdW-DF2": [-4.0, -0.9, 1.3], "r²SCAN+rVV10": [-6.2, -2.6, -0.2], "optB88-vdW": [-3.8, -0.7, 1.5], "RPBE": [-3.3, -0.3, 1.9], "range": [2.9, 2.3, 2.1], "range_without_RPBE": [2.4, 1.9, 1.7]}}, "backward": {"rev-vdW-DF2_zero_point_change_to_the_top_eV": -0.02, "rev-vdW-DF2_prefactor_over_the_top_at_300_°C_per_s": "7.6e+13", "log10_rate_constant_per_s": {"rev-vdW-DF2": [7.3, 8.5, 9.3], "r²SCAN+rVV10": [5.1, 6.7, 7.8], "optB88-vdW": [8.4, 9.4, 10.1], "RPBE": [12.5, 12.8, 13.0], "range": [7.4, 6.1, 5.2], "range_without_RPBE": [3.3, 2.7, 2.3]}}}, "in_rev-vdW-DF2": {"apart": {"Al(hfac)*": "Al to 3 Rh; C to 1 Rh (×2); C to 2 Rh", "Al*": "Al to 5 Rh", "hfac*": "O to 2 Rh (×2); C to 1 Rh (×3)"}, "along_the_path": {"before": {"eV_against_the_top_on_the_structures_mesh": -0.48, "parting_Al1–O2_Å": 1.8, "bonded": "Al to 4 Rh; C to 1 Rh (×3); O to 1 Rh"}, "top": {"eV_against_the_top_on_the_structures_mesh": 0.0, "parting_Al1–O2_Å": 2.4, "bonded": "Al to 5 Rh; C to 1 Rh (×2); O to 1 Rh"}, "after": {"eV_against_the_top_on_the_structures_mesh": -0.41, "parting_Al1–O2_Å": 3.52, "bonded": "Al to 5 Rh; O to 1 Rh (×2); C to 1 Rh (×2)"}}, "at_the_top": {"bonds_to_the_slab_Å": {"Al1–Rh(s)": [2.42, 2.58, 2.58, 2.69, 2.9], "C4–Rh(s)": [2.22], "C6–Rh(s)": [2.2], "O7–Rh(s)": [2.0]}, "own_bonds_Å": {"Al1–O2": 2.4, "O2–C3": 1.26, "C3–C4": 1.46, "C4–C6": 1.45, "C6–O7": 1.32, "C6–C8": 1.53, "C8–F9": 1.36, "C8–F10": 1.35, "C8–F11": 1.36, "C3–C12": 1.55, "C12–F13": 1.36, "C12–F14": 1.35, "C12–F15": 1.35}, "bader_charge_e": 0.48, "bader_charges_e": {"Al1": 1.45, "O2": -1.16, "C3": 0.85, "C4": -0.1, "C6": 0.64, "O7": -0.98, "C8": 1.75, "F9": -0.64, "F10": -0.64, "F11": -0.61, "C12": 1.74, "F13": -0.61, "F14": -0.65, "F15": -0.64}, "work_function_eV": {"clean": 5.14, "with_it": 5.36}, "d_band_centre_of_the_bonded_atoms_when_clean_eV": -1.72, "largest_move_of_a_slab_atom_Å": 0.17, "wavenumbers_cm-1": "118i 28 42 48 52 55 56 73 103 111 185 193 200 208 228 286 290 314 354 373 411 452 479 504 540 557 613 631 666 707 769 801 864 992 1058 1063 1071 1106 1112 1174 1214 1281 1391 1444 3069", "structure_Å": "Al1 0.00 0.00 0.72; O2 1.83 -1.04 1.88; C3 2.31 -2.20 2.04; C4 3.70 -2.62 2.05; H5 3.85 -3.61 2.48; C6 4.85 -1.72 2.09; O7 4.75 -0.41 1.97; C8 6.07 -2.16 2.91; F9 6.22 -3.51 2.92; F10 7.21 -1.62 2.42; F11 5.94 -1.76 4.19; C12 1.35 -3.29 2.59; F13 1.49 -3.33 3.94; F14 0.05 -3.00 2.34; F15 1.61 -4.53 2.13; Rh(s) -0.40 1.68 -1.35; Rh(s) 0.13 -1.02 -1.47; Rh(s) 2.01 0.81 -0.68; Rh(s) -2.55 1.20 0.05; Rh(s) -2.03 -1.43 0.03; Rh(s) 4.82 -2.73 0.14; Rh(s) 4.44 -0.05 0.03"}}, "notes": ["Whatever has over nine atoms other than H is in a wider cell than the rest. Each energy is taken against its own cell's clean slab."], "run_times": ["a search for a fragment's poses with the learned potential PET-MAD (135 atoms): 1,662 s on 16 vCPUs (Intel Xeon).", "a search for a step's saddles with the learned potential PET-MAD (135 atoms): 4,658 s on 16 vCPUs (AMD EPYC).", "rev-vdW-DF2 search for a saddle and its ends in our DFT code, with the learned potential PET-MAD choosing the steps, 2 runs (135 atoms): 1,857 to 2,036 s each on 16 vCPUs (AMD EPYC).", "rev-vdW-DF2 relaxation of a slab in our DFT code (120 atoms): 124 s on 16 vCPUs (AMD EPYC).", "rev-vdW-DF2 single point on a slab in our DFT code, with a search for lower electronic states, 3 runs (120 to 135 atoms): 351 to 928 s each on 16 vCPUs (Intel Xeon).", "r²SCAN+rVV10 single point on a slab in our DFT code, with a search for lower electronic states, 2 runs (120 to 135 atoms): 295 to 802 s each on 16 vCPUs (AMD EPYC, Intel Xeon).", "optB88-vdW single point on a slab in our DFT code, with a search for lower electronic states, 2 runs (120 to 135 atoms): 85 to 199 s each on 16 vCPUs (AMD EPYC, Intel Xeon).", "RPBE single point on a slab in our DFT code, with a search for lower electronic states, 2 runs (120 to 135 atoms): 100 to 174 s each on 16 vCPUs (AMD EPYC, Intel Xeon).", "searches for saddles and their ends with a learned potential, and not DFT (135 atoms): 20 s on one shared H100.", "rev-vdW-DF2 force constants of an adsorbate by finite differences in our DFT code, 3 runs (135 atoms): 1,809 to 3,080 s each on 16 vCPUs (AMD EPYC, Intel Xeon)."]}